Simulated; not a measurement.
{"formula": "ZrTiN2", "space_group": "P4/mmm", "property": "optical response and colour of a metal", "method": {"name": "r²SCAN", "program": "dft", "known_error": "In our tests on 21 metals, its reflectance near 633 nm missed the measured one by 4 percentage points in the median, but by 19 to 28 in copper, TiN and AuAl₂, and in an earlier test by 38 in VN."}, "notes": ["The spectrum is that of independent particles, without local fields or spin–orbit coupling. The free electrons' damping isn't calculated, but taken as 0.1 eV. The transitions between bands are smeared by 0.1 eV, and their lifetimes, which would smooth peaks and dips, are left out.", "A reflectance is a flat surface's at normal incidence, and the colour is that of its mirror reflection in daylight. They and ε are means over polarisations. The film is free-standing and has that mean ε, and the sunlight is AM1.5G. The sphere is far smaller than the wavelength, and a value for a range is a mean over photon energy. The dip is the lowest clear local minimum from 390 to 750 nm, and its place is only rough.", "The lowest plasmon is taken as the first energy at which ε₁ rises through zero with an ε₂ under 2, or under 5 if that zero is sharp. The strongest peak of energy loss can lie far higher."], "caution": "The crystal's structure or ground state is in some doubt; see the notes after the results.", "values": {"unscreened_plasma_energy_of_free_electrons_eV": 7.73, "polarisation_of_plasmon_and_onset": "none, as they are those of the mean ε", "lowest_plasmon_eV": 2.77, "interband_onset_eV": null, "width_of_clear_window_above_plasmon_eV": 0.0, "reflectance_percent": {"450 nm": 23, "550 nm": 75, "633 nm": 89, "650 nm": 90}, "permittivity_at_633_nm": {"ε1": -9.5, "ε2": 2.0}, "dip_in_reflectance": {"wavelength_nm": 420, "reflectance_percent": 10}, "interband_ε2": {"0.5 eV": 12, "0.75 eV": 3.9, "1 eV": 2.8, "1.25 eV": 2.6, "1.5 eV": 3.0, "2 eV": 1.2, "3 eV": 2.0, "5 eV": 6.5}, "plasmonic_quality_−ε1/ε2_at_633_nm": 4.7, "colour_CIELAB": {"L*": 89, "a*": -5, "b*": 48, "C*": 48}, "sunlight_absorbed_by_an_opaque_piece_percent": 22, "daylight_through_a_10_nm_film_percent": 73, "width_of_hyperbolic_range_eV": 0.0, "absorption_of_a_small_sphere_in_water_um2_per_um3": {"400 to 700 nm": 49, "700 to 1350 nm": 1.7}, "mean_interband_ε2_from_800_to_2500_nm": 3.8}, "structure": {"cell": {"a": 3.141, "c": 4.427}, "sites": [["Zr", "1a", 0, 0, 0], ["Ti", "1d", 0.5, 0.5, 0.5], ["N", "1b", 0, 0, 0.5], ["N", "1c", 0.5, 0.5, 0]], "relaxed_in": "r²SCAN", "starting_structure": "an ordered model of a disordered alloy, made by putting other elements into a structure from the Materials Project or the Crystallography Open Database and relaxing it with the learned potential PET-OMat"}, "ground_state": {"method": "r²SCAN", "program": "dft", "energy_above_hull_meV_per_atom": 87, "magnetic_order": "none"}, "notes_on_the_results": {"notes": ["With the transitions between bands, the lowest plasmon lies at 2.77 eV, where the mean ε₁ rises through zero and ε₂, with the free electrons' part, is 1.7. By axis, the lowest plasmons are: 2.79 eV across c and none under 8 eV (a zero at 2.71 eV is too damped) along c.", "The mean ε₂ of the transitions between bands is already over 1 at 0.3 eV, the lowest energy that is looked at, so no onset is given. It is over 1 at the plasmon, so no clear window, in which it would stay under 1, opens there.", "Between 0.5 and 5 eV, a small sphere of it in water absorbs with its most prominent peak at 2.44 eV, where its cross-section for each volume is 140 μm² per μm³ and ε is −3.5 + 1.5i for the polarisation that absorbs most. The sphere's plasmon needs ε₁ near −3.5 and a small ε₂.", "From 2.71 eV to 2.79 eV, ε₁ is negative for one polarisation and positive for another. But to count as hyperbolic it has to be larger in size than ε₂ in both, and no such range is 0.05 eV wide. Within that stretch it comes nearest at 2.77 eV, where ε is −0.22 + 1.3i across c and 0.45 + 2.6i along c.", "The remaining notes are on the crystal's structure and ground state.", "Another structure of this formula, one from the Materials Project in space group R-3m, lies 27 meV per atom below the crystal."]}, "run_times": {"this_property": ["r²SCAN single point with independent-particle optics (4 atoms, 1,372 k-points, 26 empty bands): 61 s on 4 vCPUs (AMD EPYC 9R45)."]}}